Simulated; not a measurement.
{"formula": "Ca6SbSe4", "space_group": "Cmcm", "property": "magnetic ground state among collinear orders", "method": {"name": "r²SCAN+rVV10", "program": "dft", "known_error": "On metals with no moment on V to Ni or in an f shell in our tests, it told rightly whether a magnet has a net moment or is an antiferromagnet in 4 of 7, gave moments to 7 of 18 that have no magnetic order, and made weak magnets' moments several times too large. Its competing phases and elements may have used any of our builds. Put on one zero, their energies agreed within 0.13 meV per atom in nine of ten, but about one magnetic run in fifty ended in another state."}, "notes": ["The moments are spins alone, and a site's is that within a sphere whose radius is about 0.4 of its atom's shortest bond.", "A label such as Ca2 counts that element's sites, in the structure's order.", "The values with spin–orbit coupling rest on a further run, with no atom moved and the spins started along c. All the others leave it out.", "The polarisation is averaged over about 0.1 eV.", "r²SCAN+rVV10 can give a metal moments that are too large, or that the real one lacks, and can choose the wrong order."], "caution": "Some of these results are doubtful; see the notes after them.", "values": {"magnetic_order": "ferromagnetic", "kind_of_order_is_decided_in_this_method": false, "net_moment_μB_per_formula_unit": 0.99, "magnetisation_T": 0.038, "site_moments_μB": {"Ca2": 0.08, "Ca4": 0.06}, "spin_polarisation_at_fermi_level_percent": 20, "with_spin_orbit": {"net_spin_moment_μB_per_formula_unit": 1.0}, "without_it_on_the_same_k_points": {"net_spin_moment_μB_per_formula_unit": 1.0}, "list_of_orders": [{"order": "parallel spins", "energy_meV_per_magnetic_atom": 0}, {"order": "no moments", "energy_meV_per_magnetic_atom": 79}]}, "structure": {"cell": {"a": 4.252, "b": 13.724, "c": 21.015}, "sites": [["Ca", "4a", 0, 0, 0], ["Ca", "4c", 0, 0.1681, 0.25], ["Ca", "8f", 0, 0.2707, 0.5873], ["Ca", "8f", 0, 0.4563, 0.1664], ["Sb", "4c", 0, 0.8357, 0.25], ["Se", "8f", 0, 0.0926, 0.1228], ["Se", "8f", 0, 0.3622, 0.0426]], "relaxed_in": "r²SCAN+rVV10", "starting_structure": "a calculated one from the Alexandria database"}, "ground_state": {"method": "r²SCAN+rVV10", "program": "dft", "energy_above_hull_meV_per_atom": 52}, "notes_on_the_results": {"notes": ["By their coarse meshes of k-points, the list's energies can be several meV off.", "The magnetic order is undecided, since a rougher run with opposed spins, which are slight within the atomic spheres, ended near or below parallel spins and wasn't followed up. The values are for the lowest of the other states.", "No state is clearly lower than this one, of those found from eight collinear starts. The list's distances and energies, per magnetic atom, are from rougher runs with fewer k-points, on the structure relaxed from parallel spins. With the two compared states relaxed and with the full k-points, the best other state lies 78 meV per magnetic atom higher. Most of the moment lies outside the spheres of the atoms that count as magnetic, so these energies aren't couplings between those atoms' spins. One rougher run, whose opposed spins are slight within the atomic spheres, ended 1.9 meV per magnetic atom below parallel spins, and isn't counted among the other states. So parallel spins may lead by less or not at all. The atoms that count as magnetic here are half of the Ca.", "The minority spin has a gap of 0.91 eV, with the Fermi level within 0.05 eV of its upper edge.", "The ground state's bands, in r²SCAN+rVV10, touch or overlap only slightly, and that functional can close a real gap."]}}